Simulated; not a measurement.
{"formula": "Pd8BiTe2", "space_group": "Cm", "property": "electric field gradients and quadrupole couplings", "method": {"name": "r²SCAN", "program": "our DFT code", "known_error": "In our tests on 74 crystals, 83 quadrupole couplings of various elements lay typically 10% from the measured ones, and within 25% four times in five, though small ones can be far off."}, "notes": ["The gradients are for atoms at rest. Vzz is the tensor's principal value of largest size. A coupling is the size of eQVzz/h, for the isotope's tabulated quadrupole moment Q (Stone, IAEA, INDC(NDS)-0833, 2021, and for Bi arXiv:2503.19488). A site's number counts its element's sites in the structure's order. The gradients are calculated with harder PAW data than usual, which can change the gradients at elements other than Bi by about a tenth.", "Spin–orbit coupling is left out, which can move the gradients at and beside Bi and Te. In our tests it moved some heavy elements' by next to nothing, and Bi's in Bi₂Se₃ by over half."], "caution": "Some of these results are doubtful; see the notes after them.", "structure": {"cell": {"a": 7.461, "b": 13.342, "c": 4.722, "beta": 123.86}, "sites": [["Pd", "2a", 0, 0, 0], ["Pd", "2a", 0.2606, 0, 0.7464], ["Pd", "4b", 0.1315, 0.3809, 0.9402], ["Pd", "4b", 0.3331, 0.1771, 0.1369], ["Pd", "4b", 0.3648, 0.3057, 0.6652], ["Bi", "2a", 0.5995, 0, 0.4176], ["Te", "4b", 0.0802, 0.1602, 0.38]], "relaxed_in": "r²SCAN", "starting_structure": "a calculated one from the Alexandria database"}, "values": {"sites": {"Pd1": {"Vzz_1e21_V_per_m2": -3.69, "asymmetry": 0.47, "isotope": "105Pd", "quadrupole_coupling_size_MHz": 58.9, "highest_NQR_line_MHz": 17.0}, "Pd2": {"Vzz_1e21_V_per_m2": -3.75, "asymmetry": 0.78, "isotope": "105Pd", "quadrupole_coupling_size_MHz": 59.8, "highest_NQR_line_MHz": 16.4}, "Pd3": {"Vzz_1e21_V_per_m2": 3.52, "asymmetry": 0.39, "isotope": "105Pd", "quadrupole_coupling_size_MHz": 56.2, "highest_NQR_line_MHz": 16.4}, "Pd4": {"Vzz_1e21_V_per_m2": 2.22, "asymmetry": 0.23, "isotope": "105Pd", "quadrupole_coupling_size_MHz": 35.4, "highest_NQR_line_MHz": 10.5}, "Pd5": {"Vzz_1e21_V_per_m2": 2.83, "asymmetry": 0.6, "isotope": "105Pd", "quadrupole_coupling_size_MHz": 45.1, "highest_NQR_line_MHz": 12.7}, "Bi": {"Vzz_1e21_V_per_m2": -33.1, "asymmetry": 0.9, "Vzz_axis": "towards a neighbouring Pd", "isotope": "209Bi", "quadrupole_coupling_size_MHz": 337, "highest_NQR_line_MHz": 52.3}, "Te": {"Vzz_1e21_V_per_m2": 8.33, "asymmetry": 0.73}}}, "ground_state": {"method": "r²SCAN", "program": "our DFT code", "energy_above_hull_meV_per_atom": 18, "magnetic_order": "none"}, "notes_on_the_results": {"notes": ["By Löwdin's projections, Bi's p orbital along the axis of Vzz holds 1.13 electrons, and the two across it 1.02 each on average. These counts move charge from anions to cations, so they compare only between sites with like neighbours, and to about 0.03 electron. In our tests an imbalance of under 0.2 electron followed the gradient poorly.", "The gradient at Pd1, Pd2, Pd3, Pd4 and Pd5 is what is left of large parts that cancel. In our repeats of gradients over 0.3 × 10²¹ V/m² that passed our other checks, our DFT code's and VASP's sizes differed by over a quarter at 3 of 36 sites of Pd and 12 of 55 of Pt.", "At Pd1, Pd2, Pd3, Pd4, Pd5 and Te, a coarser mesh of k-points may change the gradient by up to a quarter, or by 0.04 × 10²¹ V/m² where it is small.", "Where the asymmetry is near 1, Vzz's sign and axis say little."]}, "run_times": {"this_property": ["Our DFT code, r²SCAN single point with electric field gradients, 2 runs (11 atoms, 800 eV cutoff): 2.0 min (440 k-points) and 2.6 min (960 k-points) on 16 vCPUs (Intel Xeon).", "Our DFT code, r²SCAN single point (11 atoms, 440 k-points): 64 s on 16 vCPUs (Intel Xeon).", "Together these used 91 vCPU-minutes."]}}